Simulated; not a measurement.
{"formula": "HoRuB2", "space_group": "Pnma", "property": "Mössbauer parameters", "of": {"nucleus": "99Ru"}, "method": {"name": "r²SCAN", "program": "our DFT code", "known_error": "In our tests its isomer shifts missed 11 measured ones by 0.06 mm/s on average, of a range of 1.9."}, "notes": ["The parameters are for atoms at rest. Velocities are for the γ ray of 89.4 keV. The coupling is eQVzz, for the excited level's tabulated quadrupole moment Q of +231 mb (Stone, IAEA, INDC(NDS)-0833, 2021).", "The isomer shift is against Ru metal, from the density at the nucleus by a straight line that is fitted to the measured shifts of 11 sites. Four of those are complex ions, which we calculated in salts of our own choice. We haven't compared this nucleus's calculated couplings with measured ones. Any hyperfine field from the 4f moments of Ho is left out.", "The remaining notes are on the crystal's structure and ground state.", "Ho is calculated as trivalent, with its 4f electrons held in the core, so their moment and levels are left out. Its PAW file is pslibrary's, regenerated with an added f projector that was set by agreement with VASP."], "values": {"sites": {"Ru": {"isomer_shift_mm_per_s": -0.19, "quadrupole_coupling_mm_per_s": 0.49, "Vzz_1e21_V_per_m2": 6.38, "asymmetry": 0.79, "Vzz_axis": "at 62° to its shortest bond (to B)"}}}, "structure": {"cell": {"a": 5.859, "b": 5.283, "c": 6.326}, "sites": [["Ho", "4c", 0.0098, 0.25, 0.1639], ["Ru", "4c", 0.182, 0.25, 0.6819], ["B", "8d", 0.1319, 0.584, 0.4612]], "relaxed_in": "r²SCAN", "starting_structure": "a calculated one from the Materials Project"}, "ground_state": {"method": "r²SCAN", "program": "our DFT code", "energy_above_hull_meV_per_atom": 0, "magnetic_order_without_4f_moments": "none"}, "notes_on_the_results": {"notes": ["By Löwdin's projections, Ru's d orbitals hold 7.14 electrons, and dxy + dx²−y² − (dxz + dyz)/2 − dz² is −0.26, with z along the axis of Vzz. These counts move charge from anions to cations, so they compare only between sites with like neighbours, and to about 0.03 electron. A positive imbalance makes Vzz more positive, but uneven p orbitals, which aren't counted, often outweigh it."]}, "run_times": {"this_property": ["Our DFT code, r²SCAN single point with electric field gradients, 2 runs (16 atoms): 10 s (448 k-points) and 15 s (1,008 k-points) on 16 vCPUs (AMD EPYC).", "Our DFT code, r²SCAN single point (16 atoms, 448 k-points): 11 s on 16 vCPUs (AMD EPYC).", "Together these used 9.6 vCPU-minutes."]}}